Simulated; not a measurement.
{"conductor": "CoSi2 (fluorite)", "space_group": "Fm-3m (225)", "shape": "a free-standing (111) film with both faces ending in Si that, as cut, lies 0.77 Å above the next layer, of Co", "atoms_in_the_bare_cut's_repeat": "Co10Si20", "nominal_thickness_nm_at_r²SCAN's_lattice": 3.07, "series": ["The (111) films of CoSi2 (fluorite) with both faces ending in Si that, as cut, lies 0.77 Å above the next layer, of Co", "Conductors' bare films of about 3 nm in thickness"], "about": "The ballistic conductance counts the channels that are open along the current, with the atoms at rest. It's the most that this perfect periodic structure could pass, with ideal contacts, and isn't a resistivity: a real line conducts far less once it's longer than a mean free path, and roughness can scatter its surface's states most.", "method": "Plane-wave PAW DFT in VASP, in r²SCAN, PBEsol and RPBE, at 450 eV, with the datasets Si and Co, about 15 Å of vacuum and no dipole correction. The structure is r²SCAN's, and in PBEsol and RPBE it's scaled evenly to that method's own bulk volume, without being relaxed again. The self-consistent run, which gives the work function, has a Gaussian smearing of 0.06 eV, and k-points that span 60 Å or more. In its fixed potential we took the bands and their slopes at 61 k-points in r²SCAN. Our own script then continued each level linearly across its cell of that mesh, found the chemical potential at 300 K, and averaged the number of open channels over the electrons' energies. The bulk's values are calculated likewise, along the same direction. The nominal thickness is that of a layer that holds the conductor's atoms at the bulk's mean volume for an atom. The excess energy is at 0 K, over as much of the bulk crystal as its atoms make. 1 fΩ m² is 10⁻¹⁵ Ω m², and one quantum is 77.5 µS.", "structure_found_by": "It's a flat cut through the crystal. It keeps r²SCAN's bulk lattice along its plane, in the shortest repeat. PBEsol relaxed all its atoms, both as cut and from a shaken start with no symmetry. The shaken one ended no lower, to within 9 meV, so r²SCAN then relaxed the other. Longer repeats and other packings weren't searched, so it needn't be the lowest form, and a real film might reconstruct or break up. r²SCAN's relaxation has 0.1 eV of smearing, and k-points that span 40 Å or more. With those it also tried a start with parallel moments and one with mixed signs. No moment of 0.1 μB stayed that lowers the cell by 3 meV, so the final runs start with no spin.", "tests": "Our sums gave free electrons' exact conductance within 1% in one, two and three dimensions, but they can miscount at a node or a small gap, usually upwards, unless the mesh there is very fine. Several metals' bulk conductances are within about 1% of those that a second code, our DFT code, gave by another method, and CoSi's and CuAl2's within 3%. A finer mesh moved most tested bulks' by at most about 1%. In seven films, of Cu, Ru, Mo, NiAl, MoP, CoSi and NbAs, a cutoff of 600 eV, 5 Å more vacuum, denser k-points or a finer mesh for the bands moved r²SCAN's conductance by at most 1.1%, its excess energy by 0.4% and its work function by 0.03 eV (0.7%). ", "lab_check": "The conductance hasn't been checked against measurements. The work functions missed our check, on 24 clean faces of ten elements, in films of 1.5 nm or more, against Derry, Kern and Worth's recommended values (as arXiv:1902.07811 quotes them). On average r²SCAN's were 0.28 eV (5.9%) off, PBEsol's 0.20 eV (4.2%) and RPBE's 0.41 eV (8.7%), mostly too low, where our mark was 5%. Their changes between faces were 38 to 43% off, against a mark of 35%, though about 89% had the right sign.", "results": {"r²SCAN": {"ballistic_conductance_along": {"[10-1]": {"in_quanta_of_2e2_over_h_per_nm_of_width": 30.0, "per_area_of_the_cross_section_per_fOhm_m2": 0.757, "the_bulk's_per_fOhm_m2": 0.799, "over_the_bulk's": 0.947, "quanta_with_the_chemical_potential_shifted_by_eV": {"-0.2": 31.2, "-0.1": 30.4, "+0.1": 28.8, "+0.2": 26.6}, "conductivity_over_the_bulk's_if_all_states_had_one_lifetime": 0.784}, "[1-21]": {"in_quanta_of_2e2_over_h_per_nm_of_width": 30.1, "per_area_of_the_cross_section_per_fOhm_m2": 0.761, "the_bulk's_per_fOhm_m2": 0.812, "over_the_bulk's": 0.938, "quanta_with_the_chemical_potential_shifted_by_eV": {"-0.2": 31.2, "-0.1": 30.4, "+0.1": 28.9, "+0.2": 26.9}, "conductivity_over_the_bulk's_if_all_states_had_one_lifetime": 0.784}}, "density_of_states_at_the_chemical_potential_per_eV_and_atom_of_the_conductor": 0.405, "the_bulk's_density_of_states": 0.32, "work_function_eV": 5.23, "excess_energy_eV_per_atom": 0.086, "excess_energy_per_nominal_surface_J_m2": 1.69}, "PBEsol": {"lengths_scaled_by": 0.9999, "ballistic_conductance_along": {"[10-1]": {"in_quanta_of_2e2_over_h_per_nm_of_width": 29.9, "per_area_of_the_cross_section_per_fOhm_m2": 0.756, "the_bulk's_per_fOhm_m2": 0.804, "over_the_bulk's": 0.941, "quanta_with_the_chemical_potential_shifted_by_eV": {"-0.2": 31.3, "-0.1": 30.5, "+0.1": 28.3, "+0.2": 26.0}, "conductivity_over_the_bulk's_if_all_states_had_one_lifetime": 0.765}, "[1-21]": {"in_quanta_of_2e2_over_h_per_nm_of_width": 30.2, "per_area_of_the_cross_section_per_fOhm_m2": 0.762, "the_bulk's_per_fOhm_m2": 0.819, "over_the_bulk's": 0.931, "quanta_with_the_chemical_potential_shifted_by_eV": {"-0.2": 31.3, "-0.1": 30.6, "+0.1": 28.5, "+0.2": 26.3}, "conductivity_over_the_bulk's_if_all_states_had_one_lifetime": 0.765}}, "density_of_states_at_the_chemical_potential_per_eV_and_atom_of_the_conductor": 0.426, "the_bulk's_density_of_states": 0.337, "work_function_eV": 5.13, "excess_energy_eV_per_atom": 0.088, "excess_energy_per_nominal_surface_J_m2": 1.73}, "RPBE": {"lengths_scaled_by": 1.0134, "ballistic_conductance_along": {"[10-1]": {"in_quanta_of_2e2_over_h_per_nm_of_width": 29.4, "per_area_of_the_cross_section_per_fOhm_m2": 0.733, "the_bulk's_per_fOhm_m2": 0.783, "over_the_bulk's": 0.937, "quanta_with_the_chemical_potential_shifted_by_eV": {"-0.2": 30.9, "-0.1": 30.2, "+0.1": 28.1, "+0.2": 25.7}, "conductivity_over_the_bulk's_if_all_states_had_one_lifetime": 0.769}, "[1-21]": {"in_quanta_of_2e2_over_h_per_nm_of_width": 29.6, "per_area_of_the_cross_section_per_fOhm_m2": 0.739, "the_bulk's_per_fOhm_m2": 0.798, "over_the_bulk's": 0.926, "quanta_with_the_chemical_potential_shifted_by_eV": {"-0.2": 31.0, "-0.1": 30.3, "+0.1": 28.2, "+0.2": 26.0}, "conductivity_over_the_bulk's_if_all_states_had_one_lifetime": 0.769}}, "density_of_states_at_the_chemical_potential_per_eV_and_atom_of_the_conductor": 0.441, "the_bulk's_density_of_states": 0.354, "work_function_eV": 4.99, "excess_energy_eV_per_atom": 0.069, "excess_energy_per_nominal_surface_J_m2": 1.33}}, "agreement_on_the_conductance_per_area": {"[10-1]": {"range_across_methods_as_percent_of_their_mean": 3, "it_is": "below the bulk's in every method"}, "[1-21]": {"range_across_methods_as_percent_of_their_mean": 3, "it_is": "below the bulk's in every method"}}, "inside_the_film": {"about": "In r²SCAN. The shares of the conductance along [10-1] weigh each state by its projections on the atoms' spheres, which favour d orbitals.", "layers": 30, "spacings_of_the_top_layers_in_the_bulk_and_here_A": [[0.767, 0.653], [0.767, 0.77], [1.534, 1.519]], "percent_of_the_conductance_by_layer_from_the_top": [["Si", 1.8], ["Co", 9.6], ["Si", 1.3], ["Si", 1.0], ["Co", 7.7], ["Si", 1.1], ["Si", 1.0], ["Co", 7.5], ["Si", 0.9], ["Si", 1.0], ["Co", 7.2], ["Si", 0.9], ["Si", 0.9], ["Co", 7.0], ["Si", 1.0], ["Si", 1.0], ["Co", 7.0], ["Si", 0.9], ["Si", 0.9], ["Co", 7.2], ["Si", 1.0], ["Si", 0.9], ["Co", 7.5], ["Si", 1.0], ["Si", 1.1], ["Co", 7.7], ["Si", 1.0], ["Si", 1.3], ["Co", 9.6], ["Si", 1.8]], "surface_states": {"about": "States with over three quarters of their weight within 5 Å of the outermost atoms. We haven't tested which of them are topological.", "percent_of_the_conductance": 6, "percent_of_the_atoms_that_lie_there": 40}}, "structure_in_r²SCAN": {"repeat_A": [[3.757, 0.0, 0.0], [1.8785, 3.2536, 0.0]], "currents'_directions": {"[10-1]": [1.0, 0.0, 0.0], "[1-21]": [0.0, -1.0, 0.0]}, "atoms_A": [["Si", 3.757, 2.169, 7.595], ["Co", 1.878, 1.085, 8.248], ["Si", 0.0, 0.0, 9.018], ["Si", 1.878, 1.085, 10.537], ["Co", 0.0, 0.0, 11.32], ["Si", 3.757, 2.169, 12.076], ["Si", 0.0, 0.0, 13.625], ["Co", 3.757, 2.169, 14.379], ["Si", 1.878, 1.085, 15.142], ["Si", 3.757, 2.169, 16.682], ["Co", 1.878, 1.085, 17.445], ["Si", 0.0, 0.0, 18.215], ["Si", 1.878, 1.085, 19.748], ["Co", 0.0, 0.0, 20.517], ["Si", 3.757, 2.169, 21.279], ["Si", 0.0, 0.0, 22.821], ["Co", 3.757, 2.169, 23.583], ["Si", 1.878, 1.085, 24.352], ["Si", 3.757, 2.169, 25.885], ["Co", 1.878, 1.085, 26.655], ["Si", 0.0, 0.0, 27.418], ["Si", 1.878, 1.085, 28.958], ["Co", 0.0, 0.0, 29.721], ["Si", 3.757, 2.169, 30.475], ["Si", 0.0, 0.0, 32.024], ["Co", 3.757, 2.169, 32.78], ["Si", 1.878, 1.085, 33.563], ["Si", 3.757, 2.169, 35.082], ["Co", 1.878, 1.085, 35.852], ["Si", 0.0, 0.0, 36.505]]}, "run_times": ["r²SCAN relaxation of a bulk crystal, in VASP, 2 runs (3 atoms): 20 to 49 s each on 16 vCPUs (AMD EPYC).", "r²SCAN bands of a bulk crystal, in VASP (3 atoms): 301 s on 32 vCPUs (AMD EPYC).", "PBEsol relaxation of a bulk crystal, in VASP, 2 runs (3 atoms): 12 to 26 s each on 16 vCPUs (AMD EPYC).", "PBEsol bands of a bulk crystal, in VASP (3 atoms): 138 s on 32 vCPUs (AMD EPYC).", "RPBE relaxation of a bulk crystal, in VASP, 2 runs (3 atoms): 9 to 20 s each on 16 vCPUs (AMD EPYC).", "RPBE bands of a bulk crystal, in VASP (3 atoms): 169 s on 32 vCPUs (AMD EPYC).", "PBEsol relaxation of a film, in VASP, 2 runs (30 atoms): 315 to 1,443 s each on 32 vCPUs (AMD EPYC).", "r²SCAN relaxation of a film, in VASP (30 atoms): 888 s on 32 vCPUs (AMD EPYC).", "r²SCAN single point of a film, in VASP, 2 runs (30 atoms): 1,096 to 2,013 s each on 32 vCPUs (AMD EPYC).", "r²SCAN bands of a film, in VASP (30 atoms): 2,221 s on 32 vCPUs (AMD EPYC).", "r²SCAN single point of a bulk crystal, in VASP (3 atoms): 129 s on 16 vCPUs (AMD EPYC).", "PBEsol bands of a film, in VASP (30 atoms): 618 s on 32 vCPUs (AMD EPYC).", "PBEsol single point of a bulk crystal, in VASP (3 atoms): 29 s on 16 vCPUs (AMD EPYC).", "RPBE bands of a film, in VASP (30 atoms): 729 s on 32 vCPUs (AMD EPYC).", "RPBE single point of a bulk crystal, in VASP (3 atoms): 45 s on 16 vCPUs (AMD EPYC)."]}